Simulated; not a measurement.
{"property": "core-level binding energies and their shifts (XPS)", "surface": "bare Ir(111)", "species": "NO (nitric oxide), adsorbed whole. Its N is bonded to 3 Ir of the surface, in a hollow with an atom of the next layer beneath it.", "structure_from": "r²SCAN+rVV10 in our DFT code relaxed it, after a search with a learned potential. It's the lowest structure found in which the adsorbate stays whole, and its reactions, which may lead lower, weren't searched for. In that functional it lies at -2.14 eV from the clean slab and the free adsorbate.", "series": ["Core levels after adsorption of light diatomic gases on bare Ir(111), changing the molecule", "Core levels after adsorption of NO on the close-packed faces of bare metals, changing the metal"], "slab": "The slab was cut from the bulk crystal, with 4 atomic layers. The lowest 2 are held at the bulk's places. Here its cell has 64 Ir, N and O in all, on 1.02 nm², which makes 0.98 of the added species per nm².", "definition": "A binding energy is the energy that takes one electron out of that atom's core shell, with the other electrons relaxed and the nuclei held, as in the main line of an X-ray photoelectron spectrum (XPS). It counts from the Fermi level. For a shift from a gas, the clean face's work function is added. A shift is this line less the other, so that a positive one is a higher binding energy. Its initial-state part is the change in the depth of the shell's Kohn–Sham level without a hole, and its final-state part is the rest, which is negative where the hole is better screened. Satellites, multiplets and vibrations are left out.", "method": "Plane-wave PAW DFT in VASP 6.6.1, in r²SCAN, RPBE and PBEsol, all on that one structure, with a cutoff of 450 eV, real-space projectors, Gaussian smearing of 0.15 eV, a shifted 3×3 mesh, and the Coulomb kernel cut off across the vacuum. The PAW files are Ir, N_GW and O. Each energy is the difference of two self-consistent total energies, with and without the hole (ΔSCF). The hole is spherical and has no spin, and the rest of the core is frozen. The runs have no spin. The electron goes to the Fermi level. Our own classical correction, for a charge and its mirror image with the calculated dipole, takes out the repulsion of the hole's periodic images. Charges are Bader's, from critic2, and count the hole's own. They're only a rough guide to a shift, since a hole makes its atom's basin swell, and the border between two atoms of one element moves easily. So a species' gain of Bader electrons overstates what the hole draws from the slab, most of all where its atom is bonded to the surface. A bond here is a distance within about 0.4 Å of the sum of two covalent radii.", "scale": "The calculation gives only differences, so each functional is made to match one measured line of each element, which no shift depends on: N 1s at 405.52 eV in NH3 gas (as given by Jana and Herbert, 2023); O 1s at 539.9 eV in H2O gas (as given by Ozaki et al., 2016); Ir 4f7/2 at 60.8 eV from the Fermi level in iridium (as given by the X-Ray Data Booklet).", "known_errors": "Our lab check was on faces of metals, clean and with atoms or small molecules. r²SCAN missed 19 measured shifts of the substrate's own top atoms by 0.07 eV on average, or 20% of their mean size (RPBE by 0.06 eV and PBEsol by 0.06 eV), and by 0.1 at most, and had the right sign in 15 of the 15 of 0.2 eV or more. It missed 34 binding energies by 0.20 eV on average, or 0.05% (RPBE by 0.26 eV and PBEsol by 0.27 eV), and by 0.7 at most. In a change of those from one species or surface to another it missed by 0.29 eV, or 23% of the changes' mean size. That met our own marks. On the molecules by which we chose the PAW files, r²SCAN's shifts differed on average from those of all-electron PySCF, whose whole core relaxes, by 0.04 eV for N (1%; 8 molecules; 0.02 eV in the final-state part alone) and 0.03 eV for O (2%; 8 molecules; 0.05 eV in the final-state part alone). No all-electron calculation has tested the frozen core of Ir. In tests on Al, Cu or Ru, a line moved by 0.02 eV on average and 0.07 at most with the holes twice as far apart, at the same coverage (6 holes, in PBEsol); by 0.01 eV on average and 0.02 at most with a finer k-mesh (6 holes, in PBEsol); by 0.04 eV on average and 0.14 at most with a cutoff of 600 eV and exact projectors (6 holes, in r²SCAN). At the top of a tall species the holes' distance moved one by 0.11 eV. No thicker slab of a metal was tested. No shift of a surface species from a free molecule was checked against measurements, and such a one also has the error of the face's vacuum level. The lines are for this coverage, and include the field of the species in the other cells. In three PBEsol tests outside metals, a quarter of the coverage moved a line by 0.14 to 0.37 eV, or 14 to 27% of the species' change to the vacuum level. A line also depends on its structure: bonds 0.02 Å shorter moved one molecule's Hf 4f by 0.22 eV.", "substrate": {"about": "Its own lines are of a hole in a supercell of 64 atoms of the bulk crystal, at the slab's calculated lattice. The scales' crystals have lattices of their own, so even a pure metal's line can differ a little from the one that sets its scale.", "binding_energy_eV": {"Ir 4f7/2": {"r²SCAN": 60.81, "RPBE": 60.81, "PBEsol": 60.81}}, "clean_face's_work_function_eV": {"r²SCAN": 5.56, "RPBE": 5.35, "PBEsol": 5.64}, "work_function_with_the_species_in_r²SCAN_eV": 5.76}, "lines": [{"line": "N 1s", "atom": "N1", "which_is": "N in NO, bonded to O, and to 3 Ir of the surface", "atoms_like_it_with_itself": 1, "bond_lengths_ang": {"O": [1.21], "surface Ir": [2.05, 2.05, 2.05]}, "height_over_the_clean_face's_outermost_heavy_atom_ang": 1.3, "binding_energy_eV": {"r²SCAN": 400.53, "RPBE": 400.54, "PBEsol": 400.76}, "shifts": [{"from": "free NH3's N bonded to 3 H", "eV": {"r²SCAN": 0.58, "RPBE": 0.37, "PBEsol": 0.89}, "initial-state_part_in_r²SCAN_eV": 6.07, "final-state_part_in_r²SCAN_eV": -5.49}], "in_r²SCAN": {"bader_charge_without_and_with_the_hole_e": [-0.1, -0.46], "species'_gain_of_bader_electrons_with_the_hole": 1.08, "correction_for_the_hole's_images_already_included_eV": 0.0}}, {"line": "O 1s", "atom": "O2", "which_is": "O in NO, bonded to N", "atoms_like_it_with_itself": 1, "bond_lengths_ang": {"N": [1.21]}, "height_over_the_clean_face's_outermost_heavy_atom_ang": 2.6, "binding_energy_eV": {"r²SCAN": 530.45, "RPBE": 530.54, "PBEsol": 530.65}, "shifts": [{"from": "free H2O's O bonded to 2 H", "eV": {"r²SCAN": -3.89, "RPBE": -4.01, "PBEsol": -3.61}, "initial-state_part_in_r²SCAN_eV": 2.24, "final-state_part_in_r²SCAN_eV": -6.13}], "in_r²SCAN": {"bader_charge_without_and_with_the_hole_e": [-0.42, -0.43], "species'_gain_of_bader_electrons_with_the_hole": 0.95, "correction_for_the_hole's_images_already_included_eV": 0.0}}, {"line": "Ir 4f7/2", "atom": "Ir3", "which_is": "surface Ir bonded to 9 Ir, and to N of the species", "atoms_like_it_with_itself": 3, "bond_lengths_ang": {"Ir": "2.67 to 2.80", "species N": [2.05]}, "height_over_the_clean_face's_outermost_heavy_atom_ang": 0.1, "binding_energy_eV": {"r²SCAN": 60.52, "RPBE": 60.53, "PBEsol": 60.54}, "shifts": [{"from": "the substrate's own line", "eV": {"r²SCAN": -0.29, "RPBE": -0.28, "PBEsol": -0.27}, "initial-state_part_in_r²SCAN_eV": -0.33, "final-state_part_in_r²SCAN_eV": 0.04}], "in_r²SCAN": {"bader_charge_without_and_with_the_hole_e": [0.1, -0.05], "correction_for_the_hole's_images_already_included_eV": 0.0}}], "agreement_of_the_functionals": {"shifts_whose_sign_they_agree_on": 3, "shifts_whose_sign_they_disagree_on": 0, "their_mean_span": "0.31 eV, or 20% of the shifts' mean size"}, "clean_face's_top_atoms'_binding_energies_in_r²SCAN_eV": ["Ir bonded to 9 Ir, 0.0 Å deep: 60.34", "Ir bonded to 12 Ir, 2.2 Å deep: 60.96"], "structure": {"about": "In Å, with z along the outward normal. The atoms with lines are numbered, and the rest of the species and the slab's nearest atoms follow.", "cell_ang": [[10.844, 0.0, 0.0], [-5.422, 9.391, 0.0], [0.0, 0.0, 20.0]], "atoms": ["N1 0.00 0.00 0.00", "O2 0.01 0.00 1.21", "Ir3 0.00 1.61 -1.27", "Ir -1.40 -0.81 -1.27", "Ir 1.40 -0.81 -1.27", "Ir -1.35 3.92 -1.35", "Ir 1.35 3.91 -1.35", "Ir -1.35 2.34 -3.52", "Ir 1.36 2.33 -3.52", "Ir 2.75 1.58 -1.36", "Ir -2.76 1.59 -1.36", "Ir 0.00 0.00 -3.53", "Ir 0.00 -3.18 -1.36"]}, "run_times": ["the ground state of a slab in VASP, in PBEsol and then RPBE and then r²SCAN (66 atoms): 1,669 s on 16 vCPUs (AMD EPYC).", "a core hole of a slab in VASP, in PBEsol and then RPBE and then r²SCAN, 3 runs (66 atoms): 1,743 to 2,129 s each on 16 vCPUs (AMD EPYC)."]}